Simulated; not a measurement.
{"formula": "ScMn6GaSn5", "space_group": "P-6m2", "property": "magnetic moments under pressure", "method": {"name": "r²SCAN, from cells of slightly less and more volume with the shape and atoms relaxed, at 0 K", "program": "dft", "known_error": "In our tests of r²SCAN on three strongly magnetic metals, the net moment's fall with pressure was within 12% of the measured one in two of them, but three times too small in YFe₂, and in 29 crystals whose d ln m/d ln V was 1 or more, another meta-GGA found no magnetic order in half, and typically differed by a factor of two in the rest."}, "notes": ["r²SCAN can give V, Cr or Mn moments that are too large, or that the real metal lacks, and may then make it far too soft. In one test, on ten metals in which a third or more of the atoms were of those elements and had at least 1 μB, three bulk moduli were 24 to 43% below the measured ones, and the rest within 18%.", "The values leave out spin–orbit coupling.", "The remaining notes are on the crystal's structure and ground state.", "r²SCAN puts grey tin, the reference for Sn, about 0.1 eV per atom too far below white tin, the metal (against the real difference in Mehl et al., arXiv:2010.07168). So a metal's formation energy can be about 0.1 eV too high for each Sn atom, as our fit to measured intermetallics also finds, with a wide scatter. That changes its energy above the hull only where elemental Sn is a competing phase.", "A non-collinear magnetic order, of which none was calculated, may be lower.", "r²SCAN can give a metal moments that are too large, or that the real one lacks, and can choose the wrong order.", "r²SCAN's large moments on Mn made several metals' volumes over 5% too large in our tests."], "caution": "The crystal's structure or ground state is in some doubt; see the notes after the results.", "values": {"log_moment_slope_with_log_volume": 0.95, "hydrostatic_bulk_modulus_GPa": 66.0}, "structure": {"cell": {"a": 5.544, "c": 8.899}, "sites": [["Sc", "1a", 0, 0, 0], ["Mn", "6n", 0.4976, 0.5024, 0.2406], ["Ga", "1c", "1/3", "2/3", 0], ["Sn", "1d", "1/3", "2/3", 0.5], ["Sn", "1e", "2/3", "1/3", 0], ["Sn", "1f", "2/3", "1/3", 0.5], ["Sn", "2g", 0, 0, 0.3311]], "relaxed_in": "r²SCAN", "starting_structure": "a calculated one, made by putting other elements into a structure from the Materials Project or the Crystallography Open Database and relaxing it with the learned potential PET-OMat"}, "ground_state": {"method": "r²SCAN", "program": "dft", "energy_above_hull_meV_per_atom": 9, "magnetic_order": "antiferromagnetic", "kind_of_order_is_decided_in_this_method": false}, "notes_on_the_results": {"notes": ["With 2% less and more volume (steps of 0.02 in ln V), and the shape and atoms relaxed, in the same magnetic order, the pressure changes by +1.39 and −1.25 GPa, which is a bulk modulus of 66.0 GPa. Each 1% of volume changes a by 0.40% and c by 0.21%.", "The integral of the spin density's size, which is 1.81 μB per atom, changes by −1.94% when squeezed and by +1.88% when stretched, so d ln m/d ln V is 0.95.", "The remaining notes are on the crystal's structure and ground state.", "The magnetic order is undecided, since the lowest states are too close to rank with confidence.", "In its magnetic order, a distortion strains the crystal by up to 0.3% and shifts atoms by up to 0.05 Å, which is averaged out in the structure that is given."]}, "run_times": {"this_property": ["r²SCAN relaxation in a fixed cell, 6 runs (26 atoms, 180 k-points, spin-polarised): from 3.1 min (3 steps) to 7.4 min (5 steps) on 16 vCPUs (AMD EPYC), summing to 29 min."]}}